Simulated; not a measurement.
{"formula": "Co3PdN", "space_group": "Pm-3m", "property": "magnetic moments under pressure", "method": {"name": "r²SCAN, from cells of slightly less and more volume with the shape and atoms relaxed, at 0 K", "program": "dft", "known_error": "In our tests of r²SCAN on three strongly magnetic metals, the net moment's fall with pressure was within 12% of the measured one in two of them, but three times too small in YFe₂, and in 29 crystals whose d ln m/d ln V was 1 or more, another meta-GGA found no magnetic order in half, and typically differed by a factor of two in the rest."}, "notes": ["The remaining notes are on the crystal's structure and ground state.", "r²SCAN can give a metal moments that are too large, or that the real one lacks, and can choose the wrong order."], "caution": "Some of these results are doubtful; see the notes after them.", "structure": {"cell": {"a": 3.79}, "sites": [["Co", "3c", 0, 0.5, 0.5], ["Pd", "1a", 0, 0, 0], ["N", "1b", 0.5, 0.5, 0.5]], "relaxed_in": "r²SCAN", "starting_structure": "a calculated one, made by putting other elements into a structure from the Materials Project or the Crystallography Open Database and relaxing it with the learned potential PET-OMat"}, "values": {"log_moment_slope_with_log_volume": null, "hydrostatic_bulk_modulus_GPa": 213}, "ground_state": {"method": "r²SCAN", "program": "dft", "energy_above_hull_meV_per_atom": 0, "magnetic_order": "ferromagnetic"}, "notes_on_the_results": {"notes": ["With 2% less and more volume (steps of 0.02 in ln V), and the shape and atoms relaxed, in the same magnetic order, the pressure changes by +4.40 and −4.11 GPa, which is a bulk modulus of 213 GPa.", "The integral of the spin density's size, which is 1.25 μB per atom, changes by −1.18% when squeezed and by +0.58% when stretched. Those make no single slope, as where the spin state changes. The squeezed side alone gives a d ln m/d ln V of 0.59 and the stretched side 0.29, and neither counts as a result."]}, "run_times": {"this_property": ["r²SCAN relaxation in a fixed cell, 3 runs (5 atoms, 1,458 k-points, spin-polarised, 1 step): 15 to 16 s each on 4 vCPUs (AMD EPYC), summing to 46 s."]}}